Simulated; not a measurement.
{"formula": "Ta2PdSe2S4", "space_group": "C2/m", "property": "optical response and colour of a metal", "method": {"name": "r²SCAN+rVV10", "program": "dft", "known_error": "In our tests on 21 metals, its reflectance near 633 nm missed the measured one by 4 percentage points in the median, but by 19 to 28 in copper, TiN and AuAl₂, and in an earlier test by 38 in VN."}, "notes": ["The spectrum is that of independent particles, without local fields or spin–orbit coupling. The free electrons' damping isn't calculated, but taken as 0.1 eV. The transitions between bands are smeared by 0.1 eV, and their lifetimes, which would smooth peaks and dips, are left out.", "A reflectance is a flat surface's at normal incidence, and the colour is that of its mirror reflection in daylight. They and ε are means over polarisations. The film is free-standing and has that mean ε, and the sunlight is AM1.5G. The sphere is far smaller than the wavelength, and a value for a range is a mean over photon energy. The dip is the lowest clear local minimum from 390 to 750 nm, and its place is only rough.", "Local fields would change ε most for light polarised perpendicular to its layers.", "The lowest plasmon is taken as the first energy at which ε₁ rises through zero with an ε₂ under 2, or under 5 if that zero is sharp. The strongest peak of energy loss can lie far higher. Over 8 eV ε₁ often grazes zero, so the plasmon can be many eV wide, and another zero could have counted. Its energy hasn't been tested against measurement."], "values": {"unscreened_plasma_energy_of_free_electrons_eV": 1.92, "least_unscreened_plasma_energy_over_polarisations_eV": 0.32, "polarisation_of_plasmon_and_onset": "in the direction in which the crystal conducts best", "lowest_plasmon_eV": 21.58, "interband_onset_eV": null, "reflectance_percent": {"450 nm": 33, "550 nm": 34, "633 nm": 33, "650 nm": 32}, "permittivity_at_633_nm": {"ε1": 12, "ε2": 5.7}, "dip_in_reflectance": {"wavelength_nm": 740, "reflectance_percent": 31}, "interband_ε2": {"0.5 eV": 3.5, "0.75 eV": 2.6, "1 eV": 6.6, "1.25 eV": 5.7, "1.5 eV": 4.4, "2 eV": 6.0, "3 eV": 11, "5 eV": 10}, "colour_CIELAB": {"L*": 65, "a*": -2, "b*": 0, "C*": 2}, "sunlight_absorbed_by_an_opaque_piece_percent": 66, "daylight_through_a_10_nm_film_percent": 44, "width_of_hyperbolic_range_eV": 0.35, "absorption_of_a_small_sphere_in_water_um2_per_um3": {"400 to 700 nm": 7.7, "700 to 1350 nm": 4.4}, "mean_interband_ε2_from_800_to_2500_nm": 4.5}, "structure": {"cell": {"a": 12.204, "b": 3.308, "c": 10.013, "beta": 114.87}, "sites": [["Pd", "2a", 0, 0, 0], ["Ta", "4i", 0.3171, 0, 0.705], ["Se", "4i", 0.0041, 0, 0.2476], ["S", "4i", 0.2097, 0, 0.1269], ["S", "4i", 0.3336, 0, 0.4544]], "relaxed_in": "r²SCAN+rVV10", "starting_structure": "a calculated one, made by putting other elements into a structure from the Materials Project or the Crystallography Open Database and relaxing it with the learned potential PET-OMat"}, "ground_state": {"method": "r²SCAN+rVV10", "program": "dft", "energy_above_hull_meV_per_atom": 0, "magnetic_order": "none"}, "notes_on_the_results": {"notes": ["The free electrons' plasma energy is 1.92 eV (3.1 along b, 1.1 at 36° from c and 0.3 at 11° from a). The plasmon is given for light polarised in the direction in which the crystal conducts best. That polarisation's ε₁ first rises through zero at 0.77 eV, but with an ε₂ of 7.1 that is too damped to count as a plasmon. The lowest zero that is sharp, or has little loss, is the plasmon at 21.58 eV.", "Up to 8 eV, the mean ε₂ of the transitions between bands has local peaks of 6.2 at 1.1 eV, 12 at 3.1 eV and 10 at 5.2 eV. For light polarised in the direction in which the crystal conducts best, the ε₂ of the transitions between bands is already over 1 at 0.3 eV, the lowest energy that is looked at, so no onset is given. A clear window, in which it stays under 1 just above the plasmon, is looked for only where the plasmon lies under 5 eV.", "At 633 nm, by axis, ε is 7.0 + 5.5i along b, 11 + 3.6i at 13° from a and 16 + 8.2i at 38° from c. Depending on the polarisation, the reflectance runs from 27 to 40%, a contrast of 12 points by the unrounded values.", "Between 0.5 and 5 eV, a small sphere of it in water absorbs with its most prominent peak at 0.74 eV, where its cross-section for each volume is 3.9 μm² per μm³ and ε is −2.3 + 7.2i for the polarisation that absorbs most. By 5 eV that cross-section has risen further, to 30. The sphere's plasmon needs ε₁ near −3.5 and a small ε₂.", "From 0.3 eV, the lowest energy that is looked at, to 0.65 eV the crystal is hyperbolic: ε₁ is negative for one polarisation and positive for another, and in both larger in size than ε₂. The loss matters least at 0.40 eV, where ε is −50 + 23i along b and 8.8 + 0.87i at 16° from a. Its upper end is set by the negative ε₁, and just beyond it ε is −8.4 + 8.5i along b."]}, "run_times": {"this_property": ["r²SCAN+rVV10 single point with independent-particle optics (9 atoms, 400 k-points, 68 empty bands): 9.4 min on 16 vCPUs (AMD EPYC)."]}}